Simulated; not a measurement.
{"formula": "Y2IrSi", "space_group": "Amm2", "property": "electric field gradients and quadrupole couplings", "method": {"name": "r²SCAN", "program": "dft", "known_error": "These runs use's own PAW data, which differ from the ground state's."}, "notes": ["The gradients are for atoms at rest. Vzz is the tensor's principal value of largest size. A coupling is the size of eQVzz/h, for the isotope's tabulated quadrupole moment Q (Stone, IAEA, INDC(NDS)-0833, 2021). A site's number counts its element's sites in the structure's order.", "Spin–orbit coupling is left out, which can move the gradients at and beside Ir. In our tests it moved some heavy elements' by next to nothing, and Bi's in Bi₂Se₃ by over half."], "caution": "Some of these results are doubtful; see the notes after them.", "values": {"sites": {"Y1": {"Vzz_1e21_V_per_m2": -2.89, "asymmetry": 0.41}, "Y2": {"Vzz_1e21_V_per_m2": -6.46, "asymmetry": 0.16}, "Ir": {"Vzz_1e21_V_per_m2": 20.0, "asymmetry": 0.73, "Vzz_axis": "along b", "isotope": "191Ir", "quadrupole_coupling_size_MHz": 395, "highest_NQR_line_MHz": 214}, "Si": {"Vzz_1e21_V_per_m2": -1.11, "asymmetry": 0.26}}}, "structure": {"cell": {"a": 3.938, "b": 4.201, "c": 10.631}, "sites": [["Y", "2a", 0, 0, 0], ["Y", "2b", 0.5, 0, 0.2826], ["Ir", "2a", 0, 0, 0.7176], ["Si", "2b", 0.5, 0, 0.5779]], "relaxed_in": "r²SCAN", "starting_structure": "a calculated one from the Alexandria database"}, "ground_state": {"method": "r²SCAN", "program": "dft", "energy_above_hull_meV_per_atom": 44, "magnetic_order": "none"}, "notes_on_the_results": {"notes": ["By Löwdin's projections in the DFT code, Ir's d orbitals hold 8.14 electrons, and dxy + dx²−y² − (dxz + dyz)/2 − dz² is −0.18, with z along the axis of Vzz. These counts move charge from anions to cations, so they compare only between sites with like neighbours, and to about 0.03 electron. A positive imbalance makes Vzz more positive, but uneven p orbitals, which aren't counted, often outweigh it.", "The gradient at Ir is less sure than the known error says.", "At Y1, Y2 and Si, a coarser mesh of k-points may change the gradient by up to a quarter, or by 0.04 × 10²¹ V/m² where it is small."]}, "run_times": {"this_property": ["r²SCAN single point with electric field gradients (4 atoms, 11,616 k-points): 6.9 min on 4 vCPUs (Intel Xeon).", "r²SCAN single point with electric field gradients on a coarser k-mesh as a check (4 atoms, 4,400 k-points): 90 s on 4 vCPUs (Intel Xeon).", "r²SCAN single point (4 atoms, 2,496 k-points): 48 s on 4 vCPUs (AMD EPYC).", "Together these used 37 vCPU-minutes."]}}